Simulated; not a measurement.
{"material": "amorphous SiO₂/largely crystalline HfO₂ with an oxide layer of 50% Al and 50% Ba", "family": "dipole layers between amorphous silica and largely crystalline hafnia", "design": {"dopant": "Ba", "codopant": "Al", "share": 50}, "added_cations_1e14_per_cm2": {"Al": 3.63, "Ba": 3.63}, "method": "Learned potentials made this structure. NEP89 quenched the two films, and PET-MAD relaxed them, and then, with every mass set to 25 u, melted the middle of the stack at 5000 K, held it at 3200 K for 4.5 ps, cooled it to 1400 K in 9 ps and then to 100 K, and relaxed it. r²SCAN at 500 eV (PAW, Γ point, dipole correction) then relaxed it for up to 12 steps, towards 0.12 eV/Å. Atoms tagged 0 stayed where the potentials put them, and those tagged 2 moved as one body. The undoped stacks' and crystalline oxides' values were calculated beforehand in the DFT code, with the same PAW files. A threshold shift is the vacuum step of a blank, which is the same stack with a layer of HfO₂, less this stack's.", "check_against_measurements": "This method missed its check: for six elements, differences between mean shifts were 0.32 V off, where 0.25 was allowed and predicting no change gives 0.44. That supports a large change's direction, and not its size. The other quantities are unchecked. Measured with Al alone, in other stacks: +40 mV for each 10¹⁴/cm² (Suarez-Segovia et al., IEEE Electron Device Letters), and +0.12 V for 0.56 nm of its oxide (Zheng et al., IEEE Transactions on Electron Devices, 2022). No measured shift was compared for Ba.", "limits": "There is no silicon channel, gate metal or fixed charge, and the layer was put at the interface by hand. The potentials have no explicit long-range electrostatics. PET-MAD's energies favour large dipoles more than r²SCAN's do, so it probably exaggerates differences between layers. The slab's free faces can set its gap. The melt's height is fixed by an assumed volume for each oxide, which the added thickness mostly repeats.", "note": "This is one small glass. Its step scatters from glass to glass by 0.6 to 1.2 V, depending on the layer, so only the mean of many is a prediction. A state's shares are as the DFT code divides it among the atoms, and another division would give other shares.", "zero_of_the_shifts": "The blank only adds HfO₂ to HfO₂, which should shift nothing, yet its vacuum step lies 0.26 ± 0.05 V from that of the stack with no layer, for an unknown cause. So the zero of these shifts is unsure by about that much, and those from the blank were mostly more negative than the measured ones.", "threshold_shift_of_all_cells_V": {"mean": -0.695, "standard_error": 0.081, "cells": 128, "mean_from_the_stack_with_no_layer": -0.43}, "r2SCAN": {"vacuum_step_hafnia_less_silica_eV": -0.567, "slab_gap_eV": 4.196, "highest_filled_state_shares": {"Si": 0.0, "O": 0.95, "Hf": 0.04, "Ba": 0.0, "Al": 0.0}, "lowest_empty_state_shares": {"Si": 0.07, "O": 0.65, "Hf": 0.1, "Ba": 0.16, "Al": 0.02}, "threshold_shift_V": -0.906, "largest_force_left_eV_per_angstrom": 0.097, "dopants": {"Al": {"effective_coordination_number": 4.2, "oxygen_bond_angstrom": 1.795, "share_of_its_oxygens_on_Si": 0.0, "share_of_its_oxygens_on_Hf": 1.0}, "Ba": {"effective_coordination_number": 5.23, "oxygen_bond_angstrom": 2.736, "share_of_its_oxygens_on_Si": 0.43, "share_of_its_oxygens_on_Hf": 0.65}}, "Si_O_Si_bridges": 45, "oxygens_on_one_Si": 6, "O_O_bonds": 0}, "structure_from_the_learned_potentials": {"cell_angstrom": [10.5, 10.5, 29.0], "elements": "Si Si O O O O O Si O O Si O O O Si O O O Si O O Si Si O O O O Si O O O O Si O Si O Si O Si O O O O O Si O Si Si Si O O Si Si O O O O O O Si O O O O O Si O Si Si O Si O O O O Hf O Hf Hf Hf O O O O O O Hf Hf Hf O O O Hf Hf Hf O O O O O Hf O O O O Hf Hf O O Hf O Hf O O O Hf Hf O O O Hf Hf O O Hf O Hf Hf O Hf O Hf O O O O O O O O O O O O Ba O O O O O Ba O Al Al O Al O Ba Ba Al O O", "tags": "000111010100000011001001000110110001111011011111100000000101101100010110222122122112112112122112112122221111222212121212121111222122111111112222111111111111111111", "positions_angstrom": [[7.484, 8.54, 6.193], [7.099, 0.85, 6.182], [1.597, 6.34, 5.851], [3.746, 6.571, 14.494], [5.394, 3.968, 12.171], [8.55, 10.452, 11.468], [4.735, 9.194, 8.86], [3.614, 7.162, 13.049], [6.748, 2.186, 5.315], [9.848, 2.838, 11.344], [2.865, 2.581, 6.318], [6.34, 3.605, 7.426], [8.898, 7.745, 6.24], [1.711, 3.65, 5.881], [1.023, 4.974, 6.492], [5.766, 0.5, 7.081], [3.856, 6.045, 11.891], [7.945, 4.508, 11.931], [5.43, 6.338, 5.957], [4.28, 2.982, 5.678], [7.018, 2.203, 11.117], [6.027, 9.98, 8.332], [9.657, 0.68, 8.012], [9.872, 5.066, 10.066], [5.428, 6.012, 7.572], [2.886, 7.628, 7.808], [1.308, 4.886, 8.094], [3.816, 4.433, 11.786], [1.47, 6.505, 10.3], [9.919, 5.189, 6.301], [6.086, 10.422, 12.193], [10.405, 4.995, 12.74], [6.574, 5.019, 8.209], [10.076, 2.051, 8.806], [5.82, 3.424, 5.885], [1.69, 2.767, 10.149], [7.081, 0.581, 11.094], [5.308, 10.062, 14.583], [1.524, 7.896, 11.098], [6.456, 7.503, 5.527], [3.982, 1.45, 10.188], [8.546, 5.567, 16.347], [7.07, 8.876, 7.741], [2.11, 7.815, 12.61], [6.678, 3.787, 11.168], [6.53, 4.602, 9.774], [9.542, 4.423, 11.53], [5.934, 9.189, 13.339], [9.873, 9.965, 10.678], [3.097, 2.569, 7.917], [2.08, 8.963, 5.722], [1.762, 10.338, 6.552], [2.645, 7.499, 6.203], [8.332, 1.097, 7.202], [2.472, 10.2, 7.996], [7.482, 9.965, 5.381], [10.321, 6.966, 8.251], [2.531, 8.858, 10.24], [4.007, 6.961, 5.514], [0.523, 5.82, 9.191], [4.599, 8.44, 12.724], [2.395, 1.121, 5.797], [9.54, 9.969, 9.096], [3.744, 4.082, 10.19], [0.201, 0.15, 6.881], [9.241, 6.435, 7.13], [7.943, 5.784, 7.821], [0.278, 2.093, 10.273], [3.154, 8.936, 8.73], [0.536, 0.596, 10.91], [3.205, 2.669, 9.533], [5.884, 4.93, 5.229], [5.7, 4.267, 21.755], [5.702, 7.768, 21.748], [8.227, 0.774, 21.949], [7.447, 6.212, 18.147], [8.224, 7.772, 21.946], [4.443, 0.767, 23.332], [3.064, 0.838, 19.112], [9.693, 4.27, 23.344], [2.973, 7.764, 21.939], [8.109, 7.929, 17.362], [6.705, 4.208, 18.003], [0.452, 0.78, 21.75], [10.176, 2.419, 14.394], [1.368, 6.011, 20.137], [4.444, 4.266, 23.337], [6.106, 0.609, 19.633], [1.048, 7.871, 19.328], [5.733, 2.52, 23.712], [8.571, 0.97, 18.937], [0.449, 4.268, 21.761], [9.693, 7.771, 23.333], [8.333, 3.042, 18.643], [0.643, 4.188, 19.713], [3.294, 2.513, 23.766], [9.494, 2.552, 16.934], [9.15, 10.385, 16.016], [0.485, 9.522, 23.695], [0.03, 8.579, 11.212], [1.861, 9.518, 22.228], [0.451, 7.766, 21.75], [2.977, 0.771, 21.941], [3.294, 9.516, 23.753], [10.012, 9.359, 18.994], [0.015, 0.758, 19.71], [5.173, 4.065, 19.461], [6.891, 2.603, 20.055], [8.543, 6.026, 23.765], [9.696, 0.772, 23.335], [5.704, 0.778, 21.753], [1.857, 2.518, 22.24], [1.008, 4.136, 17.732], [5.733, 9.519, 23.699], [1.786, 2.434, 20.113], [7.109, 6.02, 22.237], [5.684, 0.952, 15.895], [8.225, 4.271, 21.958], [4.471, 2.119, 19.692], [3.295, 6.02, 23.763], [4.827, 7.574, 19.658], [7.112, 9.522, 22.236], [9.77, 2.726, 20.003], [7.341, 1.889, 15.235], [8.417, 9.781, 17.775], [1.16, 1.163, 18.031], [4.442, 7.765, 23.327], [1.857, 6.015, 22.24], [8.546, 9.521, 23.764], [0.987, 3.87, 14.084], [0.484, 6.022, 23.711], [7.109, 2.522, 22.242], [6.925, 6.1, 20.069], [2.011, 2.778, 15.727], [3.872, 1.111, 17.199], [2.946, 7.871, 18.819], [7.043, 9.461, 20.097], [4.206, 5.731, 19.933], [6.527, 0.273, 17.595], [1.713, 9.9, 20.065], [8.545, 2.52, 23.771], [5.733, 6.019, 23.704], [0.485, 2.517, 23.714], [2.974, 4.267, 21.955], [6.629, 4.396, 14.822], [6.732, 0.171, 9.591], [0.613, 5.245, 15.409], [0.464, 6.937, 17.65], [9.32, 4.917, 18.73], [2.731, 3.741, 12.791], [9.271, 7.71, 14.869], [5.597, 7.018, 17.924], [3.591, 2.752, 16.539], [9.044, 1.585, 15.471], [3.996, 3.933, 17.75], [10.231, 5.39, 17.026], [4.806, 2.653, 15.295], [3.025, 6.178, 16.874], [3.316, 0.516, 12.231], [0.787, 2.542, 16.991], [7.175, 8.283, 13.653], [4.455, 9.928, 19.511]]}, "structure_after_r2SCAN": {"cell_angstrom": [10.5, 10.5, 29.0], "elements": "Si Si O O O O O Si O O Si O O O Si O O O Si O O Si Si O O O O Si O O O O Si O Si O Si O Si O O O O O Si O Si Si Si O O Si Si O O O O O O Si O O O O O Si O Si Si O Si O O O O Hf O Hf Hf Hf O O O O O O Hf Hf Hf O O O Hf Hf Hf O O O O O Hf O O O O Hf Hf O O Hf O Hf O O O Hf Hf O O O Hf Hf O O Hf O Hf Hf O Hf O Hf O O O O O O O O O O O O Ba O O O O O Ba O Al Al O Al O Ba Ba Al O O", "tags": "000111010100000011001001000110110001111011011111100000000101101100010110222122122112112112122112112122221111222212121212121111222122111111112222111111111111111111", "positions_angstrom": [[7.484, 8.54, 6.193], [7.099, 0.85, 6.182], [1.597, 6.34, 5.851], [4.154, 6.574, 14.208], [5.406, 4.085, 12.019], [8.581, 10.497, 11.451], [4.735, 9.194, 8.86], [3.801, 7.33, 12.871], [6.748, 2.186, 5.315], [9.912, 2.91, 11.35], [2.865, 2.581, 6.318], [6.34, 3.605, 7.426], [8.898, 7.745, 6.24], [1.711, 3.65, 5.881], [1.023, 4.974, 6.492], [5.766, 0.5, 7.081], [4.178, 6.383, 11.578], [7.976, 4.583, 11.894], [5.43, 6.338, 5.957], [4.28, 2.982, 5.678], [7.123, 2.278, 11.021], [6.027, 9.98, 8.332], [9.657, 0.68, 8.012], [9.832, 5.036, 9.952], [5.428, 6.012, 7.572], [2.886, 7.628, 7.808], [1.308, 4.886, 8.094], [3.962, 4.765, 11.526], [1.438, 6.506, 10.304], [9.919, 5.189, 6.301], [6.095, 10.612, 12.13], [10.41, 5.276, 12.541], [6.574, 5.019, 8.209], [10.076, 2.051, 8.806], [5.82, 3.424, 5.885], [1.734, 2.834, 10.153], [7.129, 0.66, 11.037], [5.352, 10.602, 14.498], [1.543, 7.898, 11.102], [6.456, 7.503, 5.527], [4.092, 1.695, 10.249], [8.825, 6.382, 16.024], [7.07, 8.876, 7.741], [2.187, 7.71, 12.578], [6.737, 3.834, 11.129], [6.566, 4.655, 9.756], [9.56, 4.493, 11.464], [5.876, 9.524, 13.374], [9.92, 10.008, 10.677], [3.097, 2.569, 7.917], [2.08, 8.963, 5.722], [1.762, 10.338, 6.552], [2.645, 7.499, 6.203], [8.332, 1.097, 7.202], [2.472, 10.2, 7.996], [7.482, 9.965, 5.381], [10.321, 6.966, 8.251], [2.52, 8.85, 10.22], [4.007, 6.961, 5.514], [0.518, 5.82, 9.177], [4.488, 8.817, 12.803], [2.395, 1.121, 5.797], [9.568, 9.969, 9.099], [3.752, 4.31, 9.972], [0.201, 0.15, 6.881], [9.241, 6.435, 7.13], [7.943, 5.784, 7.821], [0.315, 2.152, 10.26], [3.154, 8.936, 8.73], [0.566, 0.653, 10.896], [3.247, 2.811, 9.508], [5.884, 4.93, 5.229], [6.044, 5.136, 21.398], [6.046, 8.636, 21.391], [8.571, 1.642, 21.592], [7.719, 7.01, 17.809], [8.568, 8.641, 21.589], [4.787, 1.636, 22.975], [3.336, 1.68, 18.8], [10.037, 5.138, 22.987], [3.317, 8.633, 21.582], [8.419, 8.716, 17.086], [6.983, 5.026, 17.66], [0.797, 1.649, 21.394], [10.628, 2.935, 14.3], [1.7, 6.864, 19.771], [4.789, 5.134, 22.981], [6.365, 1.504, 19.308], [1.344, 8.716, 18.993], [6.077, 3.388, 23.355], [8.894, 1.846, 18.611], [0.793, 5.136, 21.404], [10.037, 8.639, 22.976], [8.639, 3.895, 18.324], [0.941, 5.047, 19.354], [3.638, 3.382, 23.41], [9.701, 3.381, 16.611], [9.367, 11.099, 15.872], [0.829, 10.391, 23.338], [0.071, 8.636, 11.268], [2.206, 10.387, 21.871], [0.795, 8.635, 21.394], [3.321, 1.639, 21.585], [3.638, 10.384, 23.396], [10.282, 10.177, 18.785], [0.304, 1.623, 19.382], [5.478, 4.908, 19.148], [7.185, 3.467, 19.718], [8.888, 6.894, 23.409], [10.041, 1.64, 22.979], [6.048, 1.646, 21.396], [2.202, 3.386, 21.884], [1.254, 4.92, 17.372], [6.077, 10.387, 23.343], [2.098, 3.288, 19.751], [7.453, 6.889, 21.88], [5.969, 1.664, 15.576], [8.569, 5.139, 21.601], [4.766, 2.963, 19.377], [3.639, 6.889, 23.407], [5.109, 8.458, 19.304], [7.456, 10.391, 21.879], [10.081, 3.591, 19.684], [7.612, 2.499, 14.815], [8.621, 10.534, 17.677], [1.419, 1.982, 17.69], [4.786, 8.634, 22.97], [2.201, 6.883, 21.883], [8.89, 10.39, 23.407], [1.247, 4.536, 13.875], [0.828, 6.891, 23.355], [7.453, 3.39, 21.886], [7.271, 6.93, 19.729], [2.35, 3.583, 15.457], [4.153, 1.901, 16.915], [3.242, 8.738, 18.468], [7.392, 10.338, 19.674], [4.531, 6.597, 19.586], [6.808, 1.164, 17.303], [2.024, 10.75, 19.717], [8.89, 3.389, 23.414], [6.077, 6.888, 23.347], [0.829, 3.386, 23.358], [3.318, 5.135, 21.598], [6.771, 5.274, 14.536], [6.766, 0.189, 9.558], [0.869, 6.024, 15.076], [0.754, 7.77, 17.31], [9.619, 5.77, 18.402], [2.814, 4.23, 12.531], [9.43, 8.564, 14.708], [5.884, 7.89, 17.581], [3.915, 3.54, 16.248], [9.285, 2.255, 15.246], [4.302, 4.742, 17.439], [10.511, 6.209, 16.69], [5.107, 3.356, 14.996], [3.294, 6.944, 16.616], [3.401, 1.11, 12.438], [1.015, 3.321, 16.608], [7.045, 8.54, 13.739], [4.754, 10.778, 19.227]]}, "run_times": ["melt and quench of 2 cells with the learned potential PET-MAD, 64 runs (162 atoms): 2,515 to 5,271 s each on 4 vCPUs (AMD EPYC, Intel Xeon).", "r²SCAN relaxation, 128 runs (162 atoms): 84 to 915 s each on 16 vCPUs (AMD EPYC, Intel Xeon).", "HSE06 single point, 4 runs (162 atoms): 379 to 1,149 s each on 16 vCPUs (AMD EPYC, Intel Xeon)."]}